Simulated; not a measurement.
{"material": "amorphous BTmO₃ on GaN", "family": "amorphous insulators on GaN and silicon carbide", "design": {"channel": "GaN", "host": "B", "guest": "Tm", "share": 0.5, "nitrogen": 0}, "what": "one periodic stack of amorphous BTmO₃ and GaN(0001), with two interfaces", "formula": "Ga120Tm24B24H18N120O81", "method": "Quenched from the melt with the learned potential PET-MAD, and partly relaxed in r²SCAN (our DFT code) with the channel's inner planes held. The barriers use this stack's line-up, HSE06 edges for the channel, and dielectric-dependent PBE0 edges for the vibrating glass. The channel is two mirrored halves, whose backs are capped with hydrogen and face each other across a gap.", "check_against_measurements": {"summary": "Barriers for holes were compared with 18 photoemission values from three groups, mostly of simple oxides on GaN. A change of insulator within one group's values was 0.63 eV off, against 1.03 eV for predicting no change, but among the metal oxides alone it was hardly better than predicting no change. Barriers for electrons failed the same check (1.6 eV off, no better than no change), and oxynitrides, the interface's own dipole and the other properties are unchecked.", "properties": {"barrier for holes": {"bar": "missed, with an error in a change of 0.63 eV, where 0.5 was allowed and predicting no change gives 1.03", "least_change_taken_as_resolved": "0.65 eV"}}, "failed": {"barrier for electrons": "an error in a change of 1.63 eV, against a bar of 0.50 and 1.60 for predicting no change"}}, "known_limit": "Against 12 measured cases on GaN and SiC, ten of this method's conduction edges were within about 0.8 eV, as often high as low. MgO's was about 3 eV too low, and that of an oxide of Al and Ti 1.5 eV too high. So a change in the barrier for electrons between insulators was no better than predicting none. Where our DFT code holds a lanthanide's 4f shell in the core, it uses pslibrary's PAW files with an added f projector. That projector was set by agreement with VASP, so a repeat in VASP isn't wholly independent.", "caveats": ["The learned potential treated Tm as Lu. DFT has Tm with its 4f shell in the core, so the edges leave out any 4f levels.", "By our own rule, a cell is partly crystallised if its cations' strongest Bragg peak is over half a perfect crystal's. Glassy ones have 0.15 to 0.4 of it, and some lie between.", "The hybrid's gaps of these glasses can miss those of real films by about 2 eV either way. Silica's is 9.9 eV against a measured 8.9 (Afanas'ev and Stesmans, 2000), and MgO's barriers on GaN are 2.3 eV for holes and 0.1 for electrons, against a measured 1.2 and 2.8 (Supardan and colleagues, 2019)."], "quench_ps": 13.8, "partly_crystallised": false, "strongest_bragg_peak_of_the_cations": 0.162, "barriers_ev": {"electrons": 3.817, "holes": 0.482}, "r2scan_gap_at_one_k_point_ev": 0.944, "largest_force_left_ev_angstrom": 0.194, "structure_from_learned_potential": {"lattice_angstrom": [[9.567, 5.524, 0.0], [-9.567, 5.524, 0.0], [0.0, 0.0, 45.892]], "sites_fractional": [["Ga", 0.0011, 0.4963, 0.613], ["Ga", 0.1696, 0.8381, 0.6108], ["Ga", 0.9995, 0.005, 0.6106], ["Ga", 0.1766, 0.3404, 0.615], ["Ga", 0.3362, 0.6733, 0.6109], ["Ga", 0.3356, 0.1671, 0.6038], ["Ga", 0.4976, 0.4987, 0.6125], ["Ga", 0.6612, 0.8292, 0.6131], ["Ga", 0.5051, 0.0032, 0.6119], ["Ga", 0.6714, 0.3325, 0.6129], ["Ga", 0.832, 0.6653, 0.6108], ["Ga", 0.8351, 0.1659, 0.611], ["N", 0.1658, 0.6674, 0.5986], ["N", 0.3378, 0.0017, 0.5963], ["N", 0.1702, 0.1723, 0.5977], ["N", 0.3359, 0.505, 0.5982], ["N", 0.5018, 0.837, 0.5969], ["N", 0.5038, 0.3353, 0.5978], ["N", 0.6635, 0.6639, 0.5981], ["N", 0.8283, 0.9944, 0.5975], ["N", 0.669, 0.1686, 0.597], ["N", 0.8366, 0.4998, 0.5981], ["N", 0.0002, 0.8356, 0.5977], ["N", 0.0078, 0.3333, 0.5986], ["Ga", 0.1662, 0.666, 0.5553], ["Ga", 0.3343, 0.9986, 0.5536], ["Ga", 0.1654, 0.168, 0.5542], ["Ga", 0.3333, 0.5003, 0.5553], ["Ga", 0.5009, 0.834, 0.5548], ["Ga", 0.5029, 0.3358, 0.5543], ["Ga", 0.6661, 0.6669, 0.5552], ["Ga", 0.8315, 0.9987, 0.555], ["Ga", 0.6669, 0.1669, 0.5549], ["Ga", 0.8342, 0.4997, 0.5553], ["Ga", 0.9998, 0.8334, 0.5549], ["Ga", 0.0014, 0.3335, 0.5556], ["N", 0.0, 0.5, 0.5408], ["N", 0.1667, 0.8333, 0.5408], ["N", 0.0, 0.0, 0.5408], ["N", 0.1667, 0.3333, 0.5408], ["N", 0.3333, 0.6667, 0.5408], ["N", 0.3333, 0.1667, 0.5408], ["N", 0.5, 0.5, 0.5408], ["N", 0.6667, 0.8333, 0.5408], ["N", 0.5, 0.0, 0.5408], ["N", 0.6667, 0.3333, 0.5408], ["N", 0.8333, 0.6667, 0.5408], ["N", 0.8333, 0.1667, 0.5408], ["Ga", 0.0, 0.5, 0.4982], ["Ga", 0.1667, 0.8333, 0.4982], ["Ga", 0.0, 0.0, 0.4982], ["Ga", 0.1667, 0.3333, 0.4982], ["Ga", 0.3333, 0.6667, 0.4982], ["Ga", 0.3333, 0.1667, 0.4982], ["Ga", 0.5, 0.5, 0.4982], ["Ga", 0.6667, 0.8333, 0.4982], ["Ga", 0.5, 0.0, 0.4982], ["Ga", 0.6667, 0.3333, 0.4982], ["Ga", 0.8333, 0.6667, 0.4982], ["Ga", 0.8333, 0.1667, 0.4982], ["N", 0.1667, 0.6667, 0.4842], ["N", 0.3333, 1.0, 0.4842], ["N", 0.1667, 0.1667, 0.4842], ["N", 0.3333, 0.5, 0.4842], ["N", 0.5, 0.8333, 0.4842], ["N", 0.5, 0.3333, 0.4842], ["N", 0.6667, 0.6667, 0.4842], ["N", 0.8333, 1.0, 0.4842], ["N", 0.6667, 0.1667, 0.4842], ["N", 0.8333, 0.5, 0.4842], ["N", 0.0, 0.8333, 0.4842], ["N", 1.0, 0.3333, 0.4842], ["Ga", 0.1667, 0.6667, 0.4416], ["Ga", 0.3333, 1.0, 0.4416], ["Ga", 0.1667, 0.1667, 0.4416], ["Ga", 0.3333, 0.5, 0.4416], ["Ga", 0.5, 0.8333, 0.4416], ["Ga", 0.5, 0.3333, 0.4416], ["Ga", 0.6667, 0.6667, 0.4416], ["Ga", 0.8333, 1.0, 0.4416], ["Ga", 0.6667, 0.1667, 0.4416], ["Ga", 0.8333, 0.5, 0.4416], ["Ga", 0.0, 0.8333, 0.4416], ["Ga", 1.0, 0.3333, 0.4416], ["N", 0.0, 0.5, 0.4277], ["N", 0.1667, 0.8333, 0.4277], ["N", 0.0, 0.0, 0.4277], ["N", 0.1667, 0.3333, 0.4277], ["N", 0.3333, 0.6667, 0.4277], ["N", 0.3333, 0.1667, 0.4277], ["N", 0.5, 0.5, 0.4277], ["N", 0.6667, 0.8333, 0.4277], ["N", 0.5, 0.0, 0.4277], ["N", 0.6667, 0.3333, 0.4277], ["N", 0.8333, 0.6667, 0.4277], ["N", 0.8333, 0.1667, 0.4277], ["Ga", 0.0, 0.5, 0.385], ["Ga", 0.1667, 0.8333, 0.385], ["Ga", 0.0, 0.0, 0.385], ["Ga", 0.1667, 0.3333, 0.385], ["Ga", 0.3333, 0.6667, 0.385], ["Ga", 0.3333, 0.1667, 0.385], ["Ga", 0.5, 0.5, 0.385], ["Ga", 0.6667, 0.8333, 0.385], ["Ga", 0.5, 0.0, 0.385], ["Ga", 0.6667, 0.3333, 0.385], ["Ga", 0.8333, 0.6667, 0.385], ["Ga", 0.8333, 0.1667, 0.385], ["N", 0.1667, 0.6667, 0.3711], ["N", 0.3333, 1.0, 0.3711], ["N", 0.1667, 0.1667, 0.3711], ["N", 0.3333, 0.5, 0.3711], ["N", 0.5, 0.8333, 0.3711], ["N", 0.5, 0.3333, 0.3711], ["N", 0.6667, 0.6667, 0.3711], ["N", 0.8333, 1.0, 0.3711], ["N", 0.6667, 0.1667, 0.3711], ["N", 0.8333, 0.5, 0.3711], ["N", 0.0, 0.8333, 0.3711], ["N", 1.0, 0.3333, 0.3711], ["H", 0.3333, 1.0, 0.3488], ["H", 0.1667, 0.1667, 0.3488], ["H", 0.3333, 0.5, 0.3488], ["H", 0.5, 0.8333, 0.3488], ["H", 0.6667, 0.6667, 0.3488], ["H", 0.6667, 0.1667, 0.3488], ["H", 0.8333, 0.5, 0.3488], ["H", 0.0, 0.8333, 0.3488], ["H", 1.0, 0.3333, 0.3488], ["Ga", 0.9929, 0.5004, 0.9983], ["Ga", 0.1705, 0.8402, 0.9993], ["Ga", 0.9923, 0.9987, 1.0], ["Ga", 0.1671, 0.3422, 0.0001], ["Ga", 0.3327, 0.6698, 0.0022], ["Ga", 0.3258, 0.1615, 0.0005], ["Ga", 0.5023, 0.5005, 0.0076], ["Ga", 0.6628, 0.8312, 0.0003], ["Ga", 0.5009, 0.9999, 0.0041], ["Ga", 0.6607, 0.3214, 0.9986], ["Ga", 0.838, 0.6649, 0.0001], ["Ga", 0.8374, 0.1654, 0.0023], ["N", 0.1609, 0.6675, 0.0129], ["N", 0.3333, 0.0017, 0.0157], ["N", 0.1605, 0.1704, 0.0128], ["N", 0.3364, 0.5033, 0.0149], ["N", 0.498, 0.8316, 0.0155], ["N", 0.4962, 0.3291, 0.0129], ["N", 0.6711, 0.6665, 0.0139], ["N", 0.8275, 0.9949, 0.0153], ["N", 0.6709, 0.1657, 0.0152], ["N", 0.824, 0.4919, 0.0133], ["N", 0.0017, 0.8365, 0.0134], ["N", 0.0007, 0.3399, 0.014], ["Ga", 0.1648, 0.6669, 0.0562], ["Ga", 0.3325, 0.9995, 0.0575], ["Ga", 0.1653, 0.167, 0.0562], ["Ga", 0.3322, 0.5001, 0.0579], ["Ga", 0.5002, 0.8331, 0.0576], ["Ga", 0.4999, 0.3308, 0.0571], ["Ga", 0.6695, 0.6688, 0.0574], ["Ga", 0.8328, 0.9993, 0.0572], ["Ga", 0.6679, 0.1671, 0.0574], ["Ga", 0.8323, 0.4984, 0.0561], ["Ga", 0.0009, 0.8343, 0.0563], ["Ga", 0.0001, 0.3349, 0.0567], ["N", 0.0, 0.5, 0.0705], ["N", 0.1667, 0.8333, 0.0705], ["N", 0.0, 0.0, 0.0705], ["N", 0.1667, 0.3333, 0.0705], ["N", 0.3333, 0.6667, 0.0705], ["N", 0.3333, 0.1667, 0.0705], ["N", 0.5, 0.5, 0.0705], ["N", 0.6667, 0.8333, 0.0705], ["N", 0.5, 0.0, 0.0705], ["N", 0.6667, 0.3333, 0.0705], ["N", 0.8333, 0.6667, 0.0705], ["N", 0.8333, 0.1667, 0.0705], ["Ga", 0.0, 0.5, 0.1132], ["Ga", 0.1667, 0.8333, 0.1132], ["Ga", 0.0, 0.0, 0.1132], ["Ga", 0.1667, 0.3333, 0.1132], ["Ga", 0.3333, 0.6667, 0.1132], ["Ga", 0.3333, 0.1667, 0.1132], ["Ga", 0.5, 0.5, 0.1132], ["Ga", 0.6667, 0.8333, 0.1132], ["Ga", 0.5, 0.0, 0.1132], ["Ga", 0.6667, 0.3333, 0.1132], ["Ga", 0.8333, 0.6667, 0.1132], ["Ga", 0.8333, 0.1667, 0.1132], ["N", 0.1667, 0.6667, 0.1271], ["N", 0.3333, 1.0, 0.1271], ["N", 0.1667, 0.1667, 0.1271], ["N", 0.3333, 0.5, 0.1271], ["N", 0.5, 0.8333, 0.1271], ["N", 0.5, 0.3333, 0.1271], ["N", 0.6667, 0.6667, 0.1271], ["N", 0.8333, 1.0, 0.1271], ["N", 0.6667, 0.1667, 0.1271], ["N", 0.8333, 0.5, 0.1271], ["N", 0.0, 0.8333, 0.1271], ["N", 1.0, 0.3333, 0.1271], ["Ga", 0.1667, 0.6667, 0.1698], ["Ga", 0.3333, 1.0, 0.1698], ["Ga", 0.1667, 0.1667, 0.1698], ["Ga", 0.3333, 0.5, 0.1698], ["Ga", 0.5, 0.8333, 0.1698], ["Ga", 0.5, 0.3333, 0.1698], ["Ga", 0.6667, 0.6667, 0.1698], ["Ga", 0.8333, 1.0, 0.1698], ["Ga", 0.6667, 0.1667, 0.1698], ["Ga", 0.8333, 0.5, 0.1698], ["Ga", 0.0, 0.8333, 0.1698], ["Ga", 1.0, 0.3333, 0.1698], ["N", 0.0, 0.5, 0.1837], ["N", 0.1667, 0.8333, 0.1837], ["N", 0.0, 0.0, 0.1837], ["N", 0.1667, 0.3333, 0.1837], ["N", 0.3333, 0.6667, 0.1837], ["N", 0.3333, 0.1667, 0.1837], ["N", 0.5, 0.5, 0.1837], ["N", 0.6667, 0.8333, 0.1837], ["N", 0.5, 0.0, 0.1837], ["N", 0.6667, 0.3333, 0.1837], ["N", 0.8333, 0.6667, 0.1837], ["N", 0.8333, 0.1667, 0.1837], ["Ga", 0.0, 0.5, 0.2264], ["Ga", 0.1667, 0.8333, 0.2264], ["Ga", 0.0, 0.0, 0.2264], ["Ga", 0.1667, 0.3333, 0.2264], ["Ga", 0.3333, 0.6667, 0.2264], ["Ga", 0.3333, 0.1667, 0.2264], ["Ga", 0.5, 0.5, 0.2264], ["Ga", 0.6667, 0.8333, 0.2264], ["Ga", 0.5, 0.0, 0.2264], ["Ga", 0.6667, 0.3333, 0.2264], ["Ga", 0.8333, 0.6667, 0.2264], ["Ga", 0.8333, 0.1667, 0.2264], ["N", 0.1667, 0.6667, 0.2403], ["N", 0.3333, 1.0, 0.2403], ["N", 0.1667, 0.1667, 0.2403], ["N", 0.3333, 0.5, 0.2403], ["N", 0.5, 0.8333, 0.2403], ["N", 0.5, 0.3333, 0.2403], ["N", 0.6667, 0.6667, 0.2403], ["N", 0.8333, 1.0, 0.2403], ["N", 0.6667, 0.1667, 0.2403], ["N", 0.8333, 0.5, 0.2403], ["N", 0.0, 0.8333, 0.2403], ["N", 1.0, 0.3333, 0.2403], ["H", 0.3333, 1.0, 0.2625], ["H", 0.1667, 0.1667, 0.2625], ["H", 0.3333, 0.5, 0.2625], ["H", 0.5, 0.8333, 0.2625], ["H", 0.6667, 0.6667, 0.2625], ["H", 0.6667, 0.1667, 0.2625], ["H", 0.8333, 0.5, 0.2625], ["H", 0.0, 0.8333, 0.2625], ["H", 1.0, 0.3333, 0.2625], ["O", 0.4677, 0.6005, 0.7551], ["O", 0.6625, 0.5301, 0.7735], ["B", 0.4869, 0.7556, 0.6651], ["O", 0.4983, 0.0917, 0.9204], ["B", 0.6292, 0.796, 0.9325], ["B", 0.267, 0.1984, 0.7882], ["O", 0.1981, 0.8794, 0.9586], ["O", 0.4729, 0.2158, 0.833], ["O", 0.2997, 0.8426, 0.809], ["O", 0.3591, 0.7073, 0.6513], ["B", 0.3442, 0.1124, 0.8291], ["Tm", 0.9238, 0.8216, 0.9208], ["O", 0.9182, 0.922, 0.7041], ["B", 0.8213, 0.3385, 0.8113], ["Tm", 0.6736, 0.1596, 0.6779], ["O", 0.1592, 0.0006, 0.9206], ["B", 0.2173, 0.009, 0.947], ["Tm", 0.3593, 0.8424, 0.9289], ["O", 0.6331, 0.0798, 0.8817], ["B", 0.1371, 0.7557, 0.7502], ["Tm", 0.8288, 0.6442, 0.7451], ["Tm", 0.3307, 0.617, 0.7281], ["Tm", 0.6367, 0.7359, 0.7841], ["O", 0.2882, 0.0882, 0.7999], ["O", 0.7816, 0.4276, 0.8224], ["Tm", 0.9425, 0.1816, 0.7967], ["O", 0.0973, 0.3989, 0.7928], ["O", 0.0064, 0.0248, 0.65], ["O", 0.8267, 0.8268, 0.7575], ["B", 0.0083, 0.4495, 0.6807], ["B", 0.6358, 0.9763, 0.7741], ["O", 0.8882, 0.1667, 0.9636], ["O", 0.1307, 0.1512, 0.7811], ["Tm", 0.1831, 0.7955, 0.8505], ["O", 0.45, 0.7564, 0.8235], ["O", 0.9649, 0.5, 0.9572], ["O", 0.8838, 0.5693, 0.7037], ["B", 0.9318, 0.8181, 0.8538], ["Tm", 0.1894, 0.136, 0.8827], ["O", 0.4013, 0.2943, 0.8853], ["O", 0.0239, 0.6233, 0.7546], ["B", 0.9069, 0.0698, 0.947], ["O", 0.6296, 0.4693, 0.8643], ["B", 0.0964, 0.2672, 0.7345], ["O", 0.3312, 0.8288, 0.8837], ["O", 0.7474, 0.0409, 0.7019], ["O", 0.6128, 0.7902, 0.6534], ["O", 0.2501, 0.0295, 0.8503], ["O", 0.4737, 0.7732, 0.695], ["O", 0.2705, 0.7833, 0.7425], ["O", 0.1211, 0.8702, 0.7563], ["O", 0.5659, 0.0456, 0.7772], ["O", 0.9566, 0.7107, 0.8526], ["O", 0.476, 0.4668, 0.6532], ["Tm", 0.0316, 0.9992, 0.7454], ["Tm", 0.4814, 0.4251, 0.7418], ["B", 0.4353, 0.6089, 0.8345], ["O", 0.1641, 0.4094, 0.7374], ["Tm", 0.2126, 0.4958, 0.8723], ["O", 0.1849, 0.4098, 0.9615], ["Tm", 0.6748, 0.4971, 0.678], ["O", 0.9642, 0.1944, 0.7479], ["B", 0.9225, 0.588, 0.9438], ["O", 0.2722, 0.6323, 0.7886], ["O", 0.1048, 0.282, 0.8866], ["O", 0.619, 0.2873, 0.889], ["O", 0.5788, 0.3172, 0.711], ["O", 0.2212, 0.3593, 0.6554], ["B", 0.2178, 0.5016, 0.8019], ["O", 0.4624, 0.0645, 0.7062], ["O", 0.8902, 0.3455, 0.8946], ["Tm", 0.0057, 0.3286, 0.9266], ["O", 0.9279, 0.6187, 0.9151], ["O", 0.4983, 0.0057, 0.9643], ["O", 0.5912, 0.8671, 0.754], ["O", 0.7395, 0.9862, 0.7928], ["B", 0.2423, 0.5398, 0.9476], ["O", 0.3159, 0.6651, 0.962], ["Tm", 0.9916, 0.8463, 0.6696], ["O", 0.3906, 0.1726, 0.7415], ["Tm", 0.3641, 0.9913, 0.7671], ["O", 0.1018, 0.7835, 0.7006], ["O", 0.8228, 0.6689, 0.6509], ["O", 0.6264, 0.7966, 0.9625], ["Tm", 0.5343, 0.8466, 0.871], ["O", 0.5016, 0.0044, 0.6518], ["O", 0.5428, 0.5994, 0.8211], ["B", 0.8561, 0.9595, 0.841], ["O", 0.829, 0.159, 0.65], ["O", 0.0909, 0.5761, 0.8572], ["O", 0.5311, 0.8184, 0.9182], ["O", 0.8629, 0.8431, 0.8314], ["O", 0.186, 0.8768, 0.6498], ["O", 0.6664, 0.613, 0.7152], ["Tm", 0.8575, 0.4895, 0.8681], ["O", 0.6182, 0.2599, 0.9602], ["B", 0.0265, 0.6427, 0.7014], ["Tm", 0.9501, 0.1289, 0.6831], ["Tm", 0.8616, 0.1647, 0.8706], ["O", 0.7452, 0.9423, 0.8568], ["O", 0.2072, 0.5415, 0.9196], ["O", 0.6717, 0.3306, 0.6526], ["Tm", 0.9702, 0.4052, 0.7465], ["O", 0.3702, 0.4644, 0.6983], ["O", 0.3786, 0.3281, 0.7864], ["O", 0.0998, 0.568, 0.6998], ["O", 0.9672, 0.0925, 0.8379], ["B", 0.5848, 0.1544, 0.8952], ["O", 0.0086, 0.4814, 0.6528], ["O", 0.8324, 0.3151, 0.7824], ["Tm", 0.5813, 0.4251, 0.8168], ["O", 0.2888, 0.1307, 0.9618], ["O", 0.9306, 0.3306, 0.6967], ["O", 0.9441, 0.9789, 0.96], ["B", 0.5386, 0.3491, 0.8786], ["O", 0.7206, 0.7748, 0.9175], ["O", 0.8588, 0.2674, 0.8313], ["O", 0.2886, 0.4943, 0.8265], ["O", 0.4338, 0.6223, 0.8656], ["O", 0.9802, 0.9067, 0.8775], ["O", 0.8797, 0.6656, 0.9611], ["B", 0.3439, 0.7487, 0.8062], ["Tm", 0.6922, 0.8401, 0.7156], ["B", 0.3507, 0.4292, 0.6695], ["O", 0.1316, 0.1905, 0.7172], ["B", 0.4756, 0.1839, 0.7187], ["O", 0.9092, 0.0902, 0.9183], ["Tm", 0.3296, 0.8745, 0.6803], ["B", 0.544, 0.1297, 0.9491]]}, "structure_after_r2scan": {"lattice_angstrom": [[9.567, 5.524, 0.0], [-9.567, 5.524, 0.0], [0.0, 0.0, 45.892]], "sites_fractional": [["Ga", 0.0023, 0.4945, 0.6121], ["Ga", 0.1629, 0.8332, 0.6125], ["Ga", 0.9962, 0.0005, 0.6111], ["Ga", 0.1768, 0.3374, 0.6152], ["Ga", 0.3343, 0.6707, 0.6113], ["Ga", 0.3345, 0.1657, 0.6044], ["Ga", 0.498, 0.4988, 0.6088], ["Ga", 0.6594, 0.8277, 0.6134], ["Ga", 0.5, 0.9988, 0.6129], ["Ga", 0.6696, 0.3295, 0.6126], ["Ga", 0.8293, 0.6596, 0.6106], ["Ga", 0.8315, 0.1634, 0.612], ["N", 0.1657, 0.6673, 0.5982], ["N", 0.3321, 0.9974, 0.5974], ["N", 0.1678, 0.1686, 0.5978], ["N", 0.3324, 0.5029, 0.5974], ["N", 0.5, 0.8349, 0.5971], ["N", 0.5027, 0.3323, 0.5965], ["N", 0.6649, 0.6655, 0.5971], ["N", 0.8263, 0.9933, 0.5977], ["N", 0.6646, 0.1636, 0.5972], ["N", 0.8363, 0.4956, 0.5976], ["N", 0.9968, 0.8319, 0.5976], ["N", 0.0061, 0.3287, 0.5986], ["Ga", 0.1663, 0.6665, 0.5556], ["Ga", 0.3336, 0.9977, 0.5545], ["Ga", 0.165, 0.1676, 0.5547], ["Ga", 0.332, 0.5003, 0.5551], ["Ga", 0.5008, 0.8339, 0.5552], ["Ga", 0.5025, 0.3344, 0.554], ["Ga", 0.6671, 0.668, 0.5549], ["Ga", 0.8311, 0.9986, 0.5555], ["Ga", 0.6663, 0.1661, 0.5554], ["Ga", 0.8341, 0.4992, 0.5553], ["Ga", 0.9996, 0.8331, 0.5553], ["Ga", 0.001, 0.3324, 0.556], ["N", 0.0, 0.5, 0.5408], ["N", 0.1667, 0.8333, 0.5408], ["N", 0.0, 0.0, 0.5408], ["N", 0.1667, 0.3333, 0.5408], ["N", 0.3333, 0.6667, 0.5408], ["N", 0.3333, 0.1667, 0.5408], ["N", 0.5, 0.5, 0.5408], ["N", 0.6667, 0.8333, 0.5408], ["N", 0.5, 0.0, 0.5408], ["N", 0.6667, 0.3333, 0.5408], ["N", 0.8333, 0.6667, 0.5408], ["N", 0.8333, 0.1667, 0.5408], ["Ga", 0.0, 0.5, 0.4982], ["Ga", 0.1667, 0.8333, 0.4982], ["Ga", 0.0, 0.0, 0.4982], ["Ga", 0.1667, 0.3333, 0.4982], ["Ga", 0.3333, 0.6667, 0.4982], ["Ga", 0.3333, 0.1667, 0.4982], ["Ga", 0.5, 0.5, 0.4982], ["Ga", 0.6667, 0.8333, 0.4982], ["Ga", 0.5, 0.0, 0.4982], ["Ga", 0.6667, 0.3333, 0.4982], ["Ga", 0.8333, 0.6667, 0.4982], ["Ga", 0.8333, 0.1667, 0.4982], ["N", 0.1667, 0.6667, 0.4842], ["N", 0.3333, 1.0, 0.4842], ["N", 0.1667, 0.1667, 0.4842], ["N", 0.3333, 0.5, 0.4842], ["N", 0.5, 0.8333, 0.4842], ["N", 0.5, 0.3333, 0.4842], ["N", 0.6667, 0.6667, 0.4842], ["N", 0.8333, 1.0, 0.4842], ["N", 0.6667, 0.1667, 0.4842], ["N", 0.8333, 0.5, 0.4842], ["N", 0.0, 0.8333, 0.4842], ["N", 1.0, 0.3333, 0.4842], ["Ga", 0.1667, 0.6667, 0.4416], ["Ga", 0.3333, 1.0, 0.4416], ["Ga", 0.1667, 0.1667, 0.4416], ["Ga", 0.3333, 0.5, 0.4416], ["Ga", 0.5, 0.8333, 0.4416], ["Ga", 0.5, 0.3333, 0.4416], ["Ga", 0.6667, 0.6667, 0.4416], ["Ga", 0.8333, 1.0, 0.4416], ["Ga", 0.6667, 0.1667, 0.4416], ["Ga", 0.8333, 0.5, 0.4416], ["Ga", 0.0, 0.8333, 0.4416], ["Ga", 1.0, 0.3333, 0.4416], ["N", 0.0, 0.5, 0.4277], ["N", 0.1667, 0.8333, 0.4277], ["N", 0.0, 0.0, 0.4277], ["N", 0.1667, 0.3333, 0.4277], ["N", 0.3333, 0.6667, 0.4277], ["N", 0.3333, 0.1667, 0.4277], ["N", 0.5, 0.5, 0.4277], ["N", 0.6667, 0.8333, 0.4277], ["N", 0.5, 0.0, 0.4277], ["N", 0.6667, 0.3333, 0.4277], ["N", 0.8333, 0.6667, 0.4277], ["N", 0.8333, 0.1667, 0.4277], ["Ga", 0.0, 0.5, 0.385], ["Ga", 0.1667, 0.8333, 0.385], ["Ga", 0.0, 0.0, 0.385], ["Ga", 0.1667, 0.3333, 0.385], ["Ga", 0.3333, 0.6667, 0.385], ["Ga", 0.3333, 0.1667, 0.385], ["Ga", 0.5, 0.5, 0.385], ["Ga", 0.6667, 0.8333, 0.385], ["Ga", 0.5, 0.0, 0.385], ["Ga", 0.6667, 0.3333, 0.385], ["Ga", 0.8333, 0.6667, 0.385], ["Ga", 0.8333, 0.1667, 0.385], ["N", 0.1667, 0.6667, 0.3711], ["N", 0.3333, 1.0, 0.3711], ["N", 0.1667, 0.1667, 0.3711], ["N", 0.3333, 0.5, 0.3711], ["N", 0.5, 0.8333, 0.3711], ["N", 0.5, 0.3333, 0.3711], ["N", 0.6667, 0.6667, 0.3711], ["N", 0.8333, 1.0, 0.3711], ["N", 0.6667, 0.1667, 0.3711], ["N", 0.8333, 0.5, 0.3711], ["N", 0.0, 0.8333, 0.3711], ["N", 1.0, 0.3333, 0.3711], ["H", 0.3333, 1.0, 0.3488], ["H", 0.1667, 0.1667, 0.3488], ["H", 0.3333, 0.5, 0.3488], ["H", 0.5, 0.8333, 0.3488], ["H", 0.6667, 0.6667, 0.3488], ["H", 0.6667, 0.1667, 0.3488], ["H", 0.8333, 0.5, 0.3488], ["H", 0.0, 0.8333, 0.3488], ["H", 1.0, 0.3333, 0.3488], ["Ga", 0.9943, 0.5018, 0.9977], ["Ga", 0.1715, 0.8422, 0.9981], ["Ga", 0.9948, 0.0005, 0.9997], ["Ga", 0.1687, 0.3442, 0.9995], ["Ga", 0.3351, 0.6722, 0.0023], ["Ga", 0.3269, 0.1622, 0.9997], ["Ga", 0.5026, 0.5009, 0.0068], ["Ga", 0.666, 0.8365, 0.9992], ["Ga", 0.5014, 0.0004, 0.0027], ["Ga", 0.6614, 0.3212, 0.9974], ["Ga", 0.8398, 0.666, 0.9993], ["Ga", 0.8396, 0.1663, 0.0011], ["N", 0.1626, 0.6696, 0.0126], ["N", 0.3341, 0.0023, 0.0154], ["N", 0.1631, 0.1726, 0.0127], ["N", 0.3375, 0.5047, 0.015], ["N", 0.5004, 0.834, 0.0155], ["N", 0.4978, 0.3301, 0.0127], ["N", 0.6717, 0.669, 0.0125], ["N", 0.8309, 0.9977, 0.0153], ["N", 0.6723, 0.166, 0.0144], ["N", 0.8247, 0.4923, 0.013], ["N", 0.0029, 0.8374, 0.0133], ["N", 0.0022, 0.3414, 0.0137], ["Ga", 0.1647, 0.6673, 0.0558], ["Ga", 0.3326, 0.9994, 0.057], ["Ga", 0.1656, 0.1674, 0.0558], ["Ga", 0.3322, 0.5002, 0.0577], ["Ga", 0.5006, 0.8339, 0.0572], ["Ga", 0.5, 0.3306, 0.0567], ["Ga", 0.6697, 0.6695, 0.0567], ["Ga", 0.8332, 0.9999, 0.0569], ["Ga", 0.6681, 0.1669, 0.0566], ["Ga", 0.8321, 0.4982, 0.0557], ["Ga", 0.0014, 0.8346, 0.056], ["Ga", 0.0001, 0.335, 0.0562], ["N", 0.0, 0.5, 0.0705], ["N", 0.1667, 0.8333, 0.0705], ["N", 0.0, 0.0, 0.0705], ["N", 0.1667, 0.3333, 0.0705], ["N", 0.3333, 0.6667, 0.0705], ["N", 0.3333, 0.1667, 0.0705], ["N", 0.5, 0.5, 0.0705], ["N", 0.6667, 0.8333, 0.0705], ["N", 0.5, 0.0, 0.0705], ["N", 0.6667, 0.3333, 0.0705], ["N", 0.8333, 0.6667, 0.0705], ["N", 0.8333, 0.1667, 0.0705], ["Ga", 0.0, 0.5, 0.1132], ["Ga", 0.1667, 0.8333, 0.1132], ["Ga", 0.0, 0.0, 0.1132], ["Ga", 0.1667, 0.3333, 0.1132], ["Ga", 0.3333, 0.6667, 0.1132], ["Ga", 0.3333, 0.1667, 0.1132], ["Ga", 0.5, 0.5, 0.1132], ["Ga", 0.6667, 0.8333, 0.1132], ["Ga", 0.5, 0.0, 0.1132], ["Ga", 0.6667, 0.3333, 0.1132], ["Ga", 0.8333, 0.6667, 0.1132], ["Ga", 0.8333, 0.1667, 0.1132], ["N", 0.1667, 0.6667, 0.1271], ["N", 0.3333, 1.0, 0.1271], ["N", 0.1667, 0.1667, 0.1271], ["N", 0.3333, 0.5, 0.1271], ["N", 0.5, 0.8333, 0.1271], ["N", 0.5, 0.3333, 0.1271], ["N", 0.6667, 0.6667, 0.1271], ["N", 0.8333, 1.0, 0.1271], ["N", 0.6667, 0.1667, 0.1271], ["N", 0.8333, 0.5, 0.1271], ["N", 0.0, 0.8333, 0.1271], ["N", 1.0, 0.3333, 0.1271], ["Ga", 0.1667, 0.6667, 0.1698], ["Ga", 0.3333, 1.0, 0.1698], ["Ga", 0.1667, 0.1667, 0.1698], ["Ga", 0.3333, 0.5, 0.1698], ["Ga", 0.5, 0.8333, 0.1698], ["Ga", 0.5, 0.3333, 0.1698], ["Ga", 0.6667, 0.6667, 0.1698], ["Ga", 0.8333, 1.0, 0.1698], ["Ga", 0.6667, 0.1667, 0.1698], ["Ga", 0.8333, 0.5, 0.1698], ["Ga", 0.0, 0.8333, 0.1698], ["Ga", 1.0, 0.3333, 0.1698], ["N", 0.0, 0.5, 0.1837], ["N", 0.1667, 0.8333, 0.1837], ["N", 0.0, 0.0, 0.1837], ["N", 0.1667, 0.3333, 0.1837], ["N", 0.3333, 0.6667, 0.1837], ["N", 0.3333, 0.1667, 0.1837], ["N", 0.5, 0.5, 0.1837], ["N", 0.6667, 0.8333, 0.1837], ["N", 0.5, 0.0, 0.1837], ["N", 0.6667, 0.3333, 0.1837], ["N", 0.8333, 0.6667, 0.1837], ["N", 0.8333, 0.1667, 0.1837], ["Ga", 0.0, 0.5, 0.2264], ["Ga", 0.1667, 0.8333, 0.2264], ["Ga", 0.0, 0.0, 0.2264], ["Ga", 0.1667, 0.3333, 0.2264], ["Ga", 0.3333, 0.6667, 0.2264], ["Ga", 0.3333, 0.1667, 0.2264], ["Ga", 0.5, 0.5, 0.2264], ["Ga", 0.6667, 0.8333, 0.2264], ["Ga", 0.5, 0.0, 0.2264], ["Ga", 0.6667, 0.3333, 0.2264], ["Ga", 0.8333, 0.6667, 0.2264], ["Ga", 0.8333, 0.1667, 0.2264], ["N", 0.1667, 0.6667, 0.2403], ["N", 0.3333, 1.0, 0.2403], ["N", 0.1667, 0.1667, 0.2403], ["N", 0.3333, 0.5, 0.2403], ["N", 0.5, 0.8333, 0.2403], ["N", 0.5, 0.3333, 0.2403], ["N", 0.6667, 0.6667, 0.2403], ["N", 0.8333, 1.0, 0.2403], ["N", 0.6667, 0.1667, 0.2403], ["N", 0.8333, 0.5, 0.2403], ["N", 0.0, 0.8333, 0.2403], ["N", 1.0, 0.3333, 0.2403], ["H", 0.3333, 1.0, 0.2625], ["H", 0.1667, 0.1667, 0.2625], ["H", 0.3333, 0.5, 0.2625], ["H", 0.5, 0.8333, 0.2625], ["H", 0.6667, 0.6667, 0.2625], ["H", 0.6667, 0.1667, 0.2625], ["H", 0.8333, 0.5, 0.2625], ["H", 0.0, 0.8333, 0.2625], ["H", 1.0, 0.3333, 0.2625], ["O", 0.5216, 0.627, 0.749], ["O", 0.6649, 0.4974, 0.7685], ["B", 0.4835, 0.7501, 0.6657], ["O", 0.5061, 0.092, 0.9188], ["B", 0.6414, 0.816, 0.9324], ["B", 0.2696, 0.2012, 0.7888], ["O", 0.1932, 0.8808, 0.9576], ["O", 0.4835, 0.212, 0.8316], ["O", 0.301, 0.8365, 0.8072], ["O", 0.3565, 0.701, 0.6514], ["B", 0.3518, 0.1137, 0.8285], ["Tm", 0.9354, 0.8291, 0.921], ["O", 0.9179, 0.9389, 0.7054], ["B", 0.841, 0.3533, 0.8102], ["Tm", 0.6505, 0.1457, 0.6789], ["O", 0.1688, 0.0087, 0.919], ["B", 0.221, 0.0136, 0.9459], ["Tm", 0.3668, 0.8405, 0.9263], ["O", 0.6401, 0.0892, 0.879], ["B", 0.1403, 0.7649, 0.7516], ["Tm", 0.8387, 0.6453, 0.7451], ["Tm", 0.3548, 0.6507, 0.7368], ["Tm", 0.647, 0.7676, 0.7859], ["O", 0.2925, 0.0921, 0.7997], ["O", 0.7946, 0.4374, 0.821], ["Tm", 0.9626, 0.2021, 0.7951], ["O", 0.1251, 0.4223, 0.7913], ["O", 0.9913, 0.0111, 0.6503], ["O", 0.8252, 0.8289, 0.758], ["B", 0.0433, 0.4624, 0.6788], ["B", 0.6405, 0.9995, 0.7723], ["O", 0.8984, 0.1726, 0.963], ["O", 0.1347, 0.1572, 0.782], ["Tm", 0.1843, 0.7963, 0.8481], ["O", 0.5001, 0.8158, 0.8193], ["O", 0.9706, 0.5032, 0.9568], ["O", 0.8851, 0.5166, 0.7118], ["B", 0.9358, 0.8214, 0.8529], ["Tm", 0.1861, 0.1408, 0.8801], ["O", 0.4005, 0.2963, 0.8817], ["O", 0.0401, 0.6316, 0.7578], ["B", 0.9193, 0.0763, 0.9466], ["O", 0.6307, 0.4696, 0.8613], ["B", 0.1209, 0.2866, 0.7326], ["O", 0.3348, 0.8158, 0.8808], ["O", 0.7414, 0.0431, 0.7032], ["O", 0.6106, 0.7902, 0.6534], ["O", 0.2566, 0.0312, 0.8497], ["O", 0.4688, 0.7616, 0.6958], ["O", 0.2723, 0.7972, 0.7409], ["O", 0.1232, 0.8778, 0.7577], ["O", 0.5803, 0.0784, 0.7743], ["O", 0.9566, 0.7119, 0.8514], ["O", 0.4835, 0.4698, 0.6481], ["Tm", 0.0342, 0.0069, 0.7454], ["Tm", 0.4771, 0.4129, 0.7419], ["B", 0.4495, 0.5844, 0.8364], ["O", 0.2008, 0.431, 0.7352], ["Tm", 0.2276, 0.5191, 0.8729], ["O", 0.1926, 0.417, 0.9613], ["Tm", 0.6459, 0.4788, 0.6779], ["O", 0.9893, 0.2211, 0.747], ["B", 0.9288, 0.5917, 0.9434], ["O", 0.3251, 0.6489, 0.7876], ["O", 0.114, 0.3021, 0.8863], ["O", 0.6202, 0.2924, 0.888], ["O", 0.5752, 0.2961, 0.7091], ["O", 0.2321, 0.3483, 0.6548], ["B", 0.246, 0.5162, 0.8013], ["O", 0.4387, 0.0451, 0.7073], ["O", 0.8904, 0.3489, 0.8953], ["Tm", 0.0138, 0.3362, 0.9259], ["O", 0.938, 0.6251, 0.9149], ["O", 0.4892, 0.006, 0.9633], ["O", 0.5736, 0.8731, 0.7558], ["O", 0.7555, 0.0138, 0.7877], ["B", 0.251, 0.5481, 0.9481], ["O", 0.3317, 0.673, 0.9622], ["Tm", 0.9571, 0.8258, 0.6724], ["O", 0.3834, 0.173, 0.741], ["Tm", 0.3692, 0.9985, 0.7657], ["O", 0.0525, 0.7603, 0.7052], ["O", 0.8104, 0.645, 0.6499], ["O", 0.644, 0.8538, 0.9614], ["Tm", 0.5481, 0.861, 0.8666], ["O", 0.4803, 0.991, 0.6527], ["O", 0.5509, 0.5967, 0.8184], ["B", 0.8778, 0.9748, 0.841], ["O", 0.8138, 0.1528, 0.6507], ["O", 0.0928, 0.5778, 0.8562], ["O", 0.5442, 0.8273, 0.9152], ["O", 0.878, 0.8571, 0.8299], ["O", 0.1582, 0.849, 0.6521], ["O", 0.7254, 0.6509, 0.708], ["Tm", 0.8581, 0.4906, 0.8673], ["O", 0.6208, 0.2606, 0.9591], ["B", 0.014, 0.6234, 0.7041], ["Tm", 0.9457, 0.1304, 0.6836], ["Tm", 0.8741, 0.1789, 0.8692], ["O", 0.7626, 0.9567, 0.8553], ["O", 0.2163, 0.5559, 0.9203], ["O", 0.6623, 0.321, 0.6518], ["Tm", 0.9834, 0.418, 0.7434], ["O", 0.4117, 0.4227, 0.6949], ["O", 0.3808, 0.3321, 0.7863], ["O", 0.1201, 0.5923, 0.6965], ["O", 0.9903, 0.1075, 0.8387], ["B", 0.5911, 0.1605, 0.8936], ["O", 0.0335, 0.4841, 0.6507], ["O", 0.8575, 0.331, 0.7817], ["Tm", 0.591, 0.4194, 0.8129], ["O", 0.2949, 0.1349, 0.961], ["O", 0.9847, 0.3453, 0.695], ["O", 0.957, 0.9858, 0.9599], ["B", 0.5396, 0.3517, 0.8762], ["O", 0.7287, 0.7761, 0.9218], ["O", 0.8788, 0.2845, 0.8309], ["O", 0.3042, 0.5021, 0.8276], ["O", 0.4574, 0.6324, 0.8641], ["O", 0.9826, 0.9082, 0.8769], ["O", 0.8827, 0.6666, 0.9608], ["B", 0.3789, 0.7728, 0.8052], ["Tm", 0.6926, 0.8361, 0.7172], ["B", 0.3654, 0.4102, 0.667], ["O", 0.1447, 0.1983, 0.7167], ["B", 0.4635, 0.1717, 0.7182], ["O", 0.9257, 0.0966, 0.9178], ["Tm", 0.3053, 0.8484, 0.6821], ["B", 0.5436, 0.1301, 0.9478]]}, "definitions": "The barrier for holes is the channel's valence edge less the insulator's, and that for electrons is the insulator's conduction edge less the channel's. By our own rule, the glass's valence edge passes over one filled level for every 20 anions, which in oxides usually puts it 0.2 to 0.7 eV under the highest, and with nitrogen can put it further. Its conduction edge passes over up to as many empty levels that are spread over fewer than ten atoms.", "run_times": ["r²SCAN and HSE06 on the channel's crystal in our DFT code (4 atoms): 11 s on 16 vCPUs (Intel Xeon).", "melt, quench and vibrations of the glass with PET-MAD, 6 runs (110 atoms): 1,447 to 2,064 s each on 4 vCPUs (AMD EPYC, Intel Xeon).", "r²SCAN relaxation of the glass in our DFT code, 6 runs (110 atoms): 179 to 534 s each on 16 vCPUs (AMD EPYC).", "levels of the glass in our DFT code, once with HSE06 and twice with dielectric-dependent PBE0, 6 runs (110 atoms): 210 to 608 s each on 16 vCPUs (AMD EPYC, Intel Xeon).", "melt and quench of the insulator on the channel with PET-MAD, 10 runs (297 atoms): 772 to 1,518 s each on 16 vCPUs (AMD EPYC, Intel Xeon).", "r²SCAN relaxation of the stack in our DFT code, 10 runs (387 atoms): 386 to 984 s each on 16 vCPUs (AMD EPYC, Intel Xeon)."]}